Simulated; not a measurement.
{"material": "amorphous Al₇₀Ta₂₄Ti₆ oxide", "family": "amorphous high-κ oxides", "design": {"base": "Al", "second": "Ti", "second_percent": 6, "third": "Ta", "third_percent": 24, "fourth": null, "fourth_percent": 0, "nitrogen": 0}, "nominal_atomic_percent": {"Al": 25.27, "O": 63.9, "Ta": 8.66, "Ti": 2.17}, "method": "One cell of this glass, which learned potentials quenched from the melt and DFT then relaxed. One cell's values scatter about the glass's. Springs kept the hot anions from pairing. So fast a quench leaves more disorder than a real glass has, and the composition may really crystallise or unmix. VASP then calculated the cells in r²SCAN+rVV10 at one k-point, without spin. A learned potential proposes how the ions follow a strain or a field, and directions in which it slides are pinned. That can leave one cell's modulus a fifth too high. The moduli are Voigt's averages, an upper bound. Neighbours are counted within 1.32 times the cation's usual distance to its three nearest anions, and their means are over the cations. The mean bond length averages each kind of bond's median. The formation energy is from the elements' crystals and molecules, with no correction. The electrons' responses are plain r²SCAN's. The spectrum is of independent electrons on a finer mesh, with the empty bands raised by HSE06's shift. Tauc's line is fitted where α is 30,000 to 200,000 per cm, and no gap is given where it ends well below the cells' lowest transitions. The index is at 633 nm, from ε∞ in a finite field, with that spectrum's dispersion.", "check_against_measurements": {"summary": "Against measurements on dense films and bulk glasses of oxides and oxynitrides, this method's mean error, and its root-mean-square error in a change, were: density 1% low and 5% (45 cases); Young's modulus 18% low and 21% (29 cases); index 1% high and 3% (34 cases); dielectric constant κ 3% low and 37% (76 cases); Tauc gap 13% low and 23% (31 cases, and 1 with no value). Over amorphous materials of all sorts, they were 1% high and 2% for 50 bond lengths, and 1% high and 13% for 53 coordination numbers. No formation energy or thermal conductivity was compared.", "properties": {"density": {"bar": "met", "least_change_taken_as_resolved": "12%"}, "Young's modulus": {"bar": "missed, with an error in a change of 21% (23% among films), against a bar of 11% and 64% for predicting no change", "least_change_taken_as_resolved": "26%"}, "refractive index": {"bar": "missed, with an error in a change of 4.1% among films, against a bar of 3.5% and 19% for predicting no change", "least_change_taken_as_resolved": "7%"}, "dielectric constant κ": {"bar": "missed, with an error in a change of 37% (45% among films), against a bar of 15% and 90% for predicting no change", "least_change_taken_as_resolved": "57%"}, "Tauc gap": {"bar": "missed, with an error in a change of 23%, against a bar of 9% and 39% for predicting no change", "least_change_taken_as_resolved": "26%"}, "mean bond length": {"bar": "missed, with an error in a change of 2.7% among films, against a bar of 2% and 22% for predicting no change", "least_change_taken_as_resolved": "4%"}, "mean coordination number": {"bar": "missed, with an error in a change of 13% (15% among films), against a bar of 10% and 69% for predicting no change", "least_change_taken_as_resolved": "17%"}}}, "atoms_in_the_cell": {"Al": 25, "O": 64, "Ta": 9, "Ti": 2}, "density_g_per_cm3": 5.159, "youngs_modulus_gpa": 158.583, "mean_coordination": 5.083, "mean_bond_length_angstrom": 1.884, "formation_energy_ev_per_atom": -3.172, "bulk_modulus_gpa": 131.634, "shear_modulus_gpa": 61.031, "failures": [], "structure_from_the_learned_potential": {"cubic_cell_side_angstrom": 10.336, "positions_angstrom": {"Al": [[6.869, 5.781, 6.84], [8.018, 8.285, 8.363], [7.12, 4.824, 9.785], [5.768, 3.717, 2.106], [0.633, 1.968, 4.093], [10.238, 5.262, 9.369], [9.584, 5.943, 6.57], [6.475, 7.4, 1.028], [5.611, 2.219, 9.608], [0.678, 8.092, 7.841], [2.998, 10.149, 4.743], [7.023, 9.83, 0.554], [3.569, 0.751, 7.613], [3.285, 7.43, 6.369], [8.942, 5.993, 1.665], [5.201, 8.86, 3.15], [1.994, 8.118, 2.551], [0.365, 8.095, 0.107], [8.016, 1.769, 1.33], [4.515, 6.0, 8.991], [0.27, 2.904, 1.106], [5.838, 9.444, 6.043], [9.805, 10.075, 2.461], [0.365, 8.604, 5.171], [3.579, 5.995, 1.067]], "O": [[5.079, 0.686, 6.462], [4.222, 10.284, 3.443], [9.653, 8.484, 9.04], [1.406, 2.566, 5.712], [9.375, 9.165, 3.939], [10.067, 0.932, 5.197], [6.126, 4.496, 3.785], [6.723, 1.146, 0.131], [3.591, 5.896, 5.383], [10.05, 6.452, 0.337], [3.767, 7.159, 8.013], [1.965, 2.381, 1.063], [8.291, 0.048, 1.637], [6.393, 6.689, 5.295], [1.718, 9.109, 4.057], [4.764, 2.343, 2.481], [8.191, 6.713, 7.552], [3.15, 9.815, 1.103], [1.959, 1.555, 8.439], [7.476, 2.973, 2.48], [4.199, 8.746, 5.616], [0.936, 6.8, 3.206], [2.335, 7.2, 1.009], [4.011, 1.929, 0.106], [2.227, 1.294, 3.563], [10.132, 4.457, 1.896], [2.385, 0.321, 6.347], [4.004, 2.996, 5.516], [6.859, 2.519, 8.186], [6.951, 9.072, 7.264], [0.582, 9.028, 1.585], [7.096, 2.352, 5.297], [2.56, 4.127, 7.695], [8.684, 4.438, 9.152], [9.724, 3.34, 4.192], [0.068, 9.424, 6.765], [9.916, 2.874, 7.353], [0.927, 3.895, 9.866], [3.543, 4.855, 9.985], [1.59, 7.704, 6.302], [4.056, 9.887, 8.83], [8.403, 7.71, 2.12], [0.332, 6.243, 7.991], [4.459, 5.103, 2.275], [9.387, 7.277, 5.345], [0.658, 5.184, 5.619], [6.07, 3.657, 0.269], [9.201, 2.33, 0.184], [9.37, 0.75, 8.309], [6.212, 7.144, 2.912], [7.199, 8.366, 9.961], [6.598, 9.134, 4.377], [7.341, 5.811, 0.87], [3.839, 7.548, 3.157], [8.611, 5.648, 3.485], [6.145, 5.628, 8.581], [4.799, 7.036, 0.181], [2.048, 4.136, 3.699], [8.248, 4.807, 5.988], [10.204, 1.53, 2.466], [1.715, 8.519, 9.258], [5.725, 4.479, 6.506], [4.398, 2.369, 8.19], [5.796, 9.087, 1.512]], "Ta": [[3.386, 1.234, 2.006], [7.998, 7.732, 3.992], [0.413, 1.059, 6.917], [5.626, 2.645, 6.506], [0.489, 5.092, 3.678], [4.978, 6.054, 4.015], [7.921, 3.783, 4.371], [2.638, 3.023, 9.467], [2.459, 4.069, 5.859]], "Ti": [[3.421, 8.711, 9.963], [8.751, 2.409, 8.6]]}}, "structure_relaxed_by_dft": {"cubic_cell_side_angstrom": 10.328, "positions_angstrom": {"Al": [[6.862, 5.775, 6.836], [8.019, 8.288, 8.353], [7.113, 4.814, 9.783], [5.769, 3.72, 2.108], [0.641, 1.984, 4.096], [10.221, 5.254, 9.363], [9.572, 5.933, 6.568], [6.49, 7.398, 1.034], [5.603, 2.211, 9.6], [0.671, 8.087, 7.834], [2.987, 10.162, 4.73], [7.023, 9.822, 0.551], [3.555, 0.757, 7.616], [3.286, 7.428, 6.368], [8.939, 5.995, 1.667], [5.198, 8.851, 3.148], [1.999, 8.13, 2.536], [0.392, 8.082, 0.108], [8.016, 1.763, 1.329], [4.517, 5.995, 8.992], [0.268, 2.9, 1.11], [5.835, 9.447, 6.037], [9.806, 10.08, 2.457], [0.369, 8.591, 5.162], [3.568, 5.997, 1.072]], "O": [[5.058, 0.683, 6.455], [4.22, 10.276, 3.442], [9.651, 8.467, 9.046], [1.402, 2.563, 5.724], [9.373, 9.16, 3.929], [10.072, 0.925, 5.181], [6.129, 4.5, 3.775], [6.718, 1.145, 0.134], [3.577, 5.895, 5.385], [10.049, 6.444, 0.339], [3.768, 7.152, 8.013], [1.972, 2.388, 1.068], [8.29, 0.046, 1.635], [6.389, 6.686, 5.291], [1.72, 9.102, 4.052], [4.781, 2.336, 2.493], [8.184, 6.72, 7.537], [3.154, 9.786, 1.115], [1.952, 1.555, 8.428], [7.479, 2.977, 2.471], [4.209, 8.729, 5.607], [0.938, 6.809, 3.183], [2.322, 7.205, 0.986], [4.007, 1.905, 0.113], [2.229, 1.296, 3.577], [10.12, 4.456, 1.896], [2.385, 0.308, 6.346], [3.992, 2.993, 5.512], [6.839, 2.508, 8.182], [6.977, 9.097, 7.24], [0.582, 9.031, 1.579], [7.097, 2.345, 5.292], [2.55, 4.128, 7.702], [8.671, 4.434, 9.142], [9.728, 3.345, 4.195], [0.043, 9.407, 6.757], [9.885, 2.856, 7.334], [0.912, 3.882, 9.859], [3.54, 4.848, 9.984], [1.591, 7.702, 6.301], [4.061, 9.885, 8.829], [8.376, 7.71, 2.104], [0.33, 6.231, 7.984], [4.451, 5.095, 2.277], [9.393, 7.258, 5.327], [0.66, 5.178, 5.621], [6.059, 3.651, 0.27], [9.199, 2.324, 0.185], [9.363, 0.736, 8.324], [6.203, 7.143, 2.92], [7.186, 8.359, 9.941], [6.59, 9.138, 4.372], [7.334, 5.797, 0.878], [3.826, 7.545, 3.137], [8.605, 5.654, 3.48], [6.145, 5.623, 8.578], [4.8, 7.024, 0.193], [2.041, 4.128, 3.695], [8.241, 4.804, 5.984], [10.204, 1.538, 2.461], [1.728, 8.523, 9.237], [5.717, 4.477, 6.501], [4.384, 2.374, 8.195], [5.802, 9.08, 1.516]], "Ta": [[3.397, 1.233, 2.008], [7.995, 7.736, 3.991], [0.413, 1.047, 6.912], [5.614, 2.638, 6.498], [0.486, 5.101, 3.674], [4.965, 6.053, 4.007], [7.915, 3.775, 4.363], [2.633, 3.025, 9.474], [2.447, 4.08, 5.866]], "Ti": [[3.429, 8.699, 9.951], [8.736, 2.391, 8.594]]}}, "run_times": ["melt and quench on the learned potential PET-MAD-S 1.6 (with VASP's single points, to correct its pressure), 6 runs (97 to 100 atoms): 5,681 to 6,074 s each on 4 vCPUs (AMD EPYC).", "r²SCAN+rVV10 relaxation in VASP, 6 runs (97 to 100 atoms): 214 to 1,735 s each on 16 vCPUs (AMD EPYC, Intel Xeon).", "r²SCAN response to a field in VASP, 4 runs (99 to 100 atoms): 687 to 1,555 s each on 16 vCPUs (AMD EPYC).", "r²SCAN+rVV10 force constants in VASP, 4 runs (99 to 100 atoms): 428 to 479 s each on 16 vCPUs (AMD EPYC).", "r²SCAN+rVV10 elastic constants in VASP, 6 runs (97 to 100 atoms): 567 to 1,385 s each on 16 vCPUs (AMD EPYC, Intel Xeon).", "HSE06 levels in VASP, 4 runs (99 to 100 atoms): 114 to 187 s each on 16 vCPUs (AMD EPYC, Intel Xeon).", "r²SCAN optical spectrum in VASP, 4 runs (99 to 100 atoms): 353 to 473 s each on 16 vCPUs (AMD EPYC, Intel Xeon)."]}